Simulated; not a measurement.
{"material": "amorphous Si oxynitride with 25% N", "nominal_atomic_percent": {"N": 16.0, "O": 48.0, "Si": 36.0}, "how_its_cells_were_made": "The learned potential PET-MAD-S 1.6 cooled 6 melts of about 100 atoms (starting temperature 4000 to 4400 K) at 89 to 96 K/ps, with its pressure corrected to DFT's, to 45% of their starting temperature, and then to 300 K in a few ps. VASP, in r²SCAN+rVV10 without spin, then relaxed each glass's atoms and volume at 0 K. Springs kept the hot anions from pairing. So fast a quench leaves more disorder than a real glass has, and the composition may really crystallise or unmix.", "cell": "Number 4 of 6. One cell's values scatter about the glass's.", "atoms_in_the_cell": {"N": 16, "O": 48, "Si": 36}, "structure": {"method": "A learned potential's quench, last relaxed in r²SCAN+rVV10 by our DFT code.", "cubic_cell_side_angstrom": 11.096, "positions_angstrom": {"N": [[5.93, 6.7, 3.45], [10.89, 5.81, 5.21], [0.24, 3.51, 6.8], [1.5, 7.89, 6.13], [2.52, 8.3, 10.45], [10.23, 3.59, 9.33], [8.67, 1.4, 2.59], [9.47, 1.96, 11.08], [1.99, 1.5, 5.81], [0.97, 9.74, 8.31], [5.26, 2.54, 3.1], [3.18, 3.9, 1.59], [6.8, 1.72, 0.47], [8.72, 5.83, 3.19], [1.92, 5.81, 0.72], [10.37, 8.18, 3.91]], "O": [[0.15, 7.94, 10.54], [3.36, 8.36, 7.95], [4.44, 6.51, 1.22], [3.01, 3.05, 7.73], [2.62, 1.71, 3.19], [10.54, 10.08, 2.43], [9.74, 3.35, 4.51], [5.19, 3.15, 5.89], [10.02, 7.67, 7.04], [4.53, 0.76, 5.07], [5.28, 3.12, 9.52], [3.49, 1.34, 9.75], [8.52, 10.44, 4.34], [9.13, 5.26, 7.39], [9.41, 5.09, 0.2], [0.72, 3.37, 0.2], [7.79, 2.38, 9.03], [4.25, 1.33, 1.23], [1.22, 1.4, 8.38], [4.46, 5.73, 5.59], [2.7, 9.98, 5.99], [5.98, 0.65, 9.16], [5.76, 5.15, 7.71], [3.92, 0.23, 7.55], [7.03, 1.47, 4.87], [1.26, 3.65, 4.36], [0.59, 10.68, 10.45], [6.97, 5.88, 1.14], [6.21, 8.43, 1.05], [9.91, 0.72, 8.7], [7.32, 7.26, 7.73], [2.89, 4.02, 10.01], [1.19, 8.0, 1.79], [6.9, 4.91, 5.25], [8.19, 8.76, 2.45], [6.42, 0.15, 2.67], [5.14, 7.22, 9.39], [3.18, 6.01, 3.38], [7.34, 5.71, 9.76], [8.33, 6.99, 5.35], [4.47, 9.84, 9.73], [0.08, 1.46, 3.63], [0.5, 5.85, 7.9], [8.2, 10.48, 0.51], [1.73, 9.45, 3.73], [10.2, 3.49, 1.96], [8.48, 7.72, 0.03], [3.88, 8.12, 4.6]], "Si": [[7.78, 8.93, 0.9], [3.69, 2.88, 9.23], [9.36, 2.14, 9.39], [11.03, 4.1, 5.2], [9.94, 2.46, 3.13], [3.34, 0.48, 6.09], [10.53, 4.53, 7.99], [4.41, 6.62, 4.26], [0.26, 6.8, 6.58], [2.06, 9.01, 7.29], [5.77, 1.4, 1.8], [5.51, 2.05, 4.72], [9.32, 9.43, 3.36], [3.72, 2.47, 2.3], [1.47, 2.03, 4.23], [10.18, 3.57, 0.27], [6.34, 6.33, 8.68], [8.38, 1.05, 0.89], [0.32, 0.19, 8.93], [5.93, 6.94, 1.71], [4.45, 0.21, 9.09], [0.47, 8.89, 2.88], [6.46, 2.04, 9.87], [2.43, 8.69, 4.92], [1.44, 7.35, 0.32], [1.56, 2.47, 7.2], [2.06, 4.17, 0.28], [8.16, 6.08, 0.04], [7.39, 6.0, 4.14], [8.67, 6.77, 6.98], [7.67, 0.57, 3.68], [5.58, 4.7, 6.16], [9.74, 6.62, 4.21], [3.24, 5.59, 1.82], [3.94, 8.34, 9.48], [1.06, 9.18, 9.96]]}}, "density": {"method": "The volume that VASP's r²SCAN+rVV10 gave after the learned potential's quench.", "known_error": "It was 4% from the measured density (root mean square) in 45 oxide glasses and dense films.", "g_per_cm3": 2.43}, "thermal_conductivity": {"method": "Calculated by the harmonic theory of Allen and Feldman, in r²SCAN+rVV10 without spin, by our plane-wave PAW DFT code. That relaxed the cell's atoms again at its volume, to 0.003 eV/Å, and found its force constants by perturbation theory, at 500 eV and Γ. They were interpolated to 4×4×4 wavevectors, with the long-ranged forces of the Born charges. A mode's diffusivity sums its couplings to the others by the heat flux, and we gave that sum's delta function a Gaussian's standard deviation of 1.7 meV, which is four spacings of the lower half of the modes. The modes have Bose–Einstein statistics, and the structure is frozen at every temperature. Anharmonicity, the long free paths of sound waves, any electrons' heat and a film's interfaces are left out.", "known_error": "It usually reads low, and it failed its check on films. For about 55 bulk oxide glasses at room temperature, it gave a median 0.8 of the measured value, and 0.65 to 1.1 for eight in ten. About a quarter of those were measured as diffusivities, which we multiplied by our own heat capacities. For 19 oxide and nitride films the median was 0.8 too, but that range was 0.5 to 1.6, and it predicted the changes between one laboratory's films no better than assuming none. In–Zn and In–Ga–Zn oxides read 0.45 to 0.75, and no oxide of Hf or Zr could be checked. Other temperatures are nearly unchecked, and the cold values can be much lower still, as Si₃N₄'s was at 100 K.", "at_300_k_w_per_m_k": 0.917, "along_x_y_and_z_at_300_k_w_per_m_k": [0.967, 0.888, 0.896], "by_temperature_w_per_m_k": {"100 K": 0.407, "150 K": 0.594, "200 K": 0.733, "250 K": 0.837, "300 K": 0.917, "400 K": 1.03, "500 K": 1.1, "600 K": 1.14}}, "dielectric_response": {"method": "Perturbation theory in r²SCAN+rVV10 by our DFT code, on a shifted 2×2×2 mesh, with the ions' part from the harmonic modes at Γ. One soft mode can dominate that part in a cell.", "known_error": "These weren't themselves checked against measurements. In 356 oxide cells both constants were a median 2% above those of a method in VASP, whose static constant erred by about 25% against measured oxides. That one was 1.6 to 1.8 times too high for five of nine films with much La or Zr, and only 0.4 to 0.6 of the four highest measured constants, those of Nb₂O₅, SrTa₂O₆, LaLuO₃ and a bismuth borate.", "electronic_dielectric_constant": 2.53, "static_dielectric_constant": 4.63, "mean_born_charges_e": {"N": -2.01, "O": -1.67, "Si": 3.13}}, "run_times": ["r²SCAN+rVV10 relaxation, perturbation theory with a field and Allen–Feldman sums in our DFT code (100 atoms): 318 s on 16 vCPUs (AMD EPYC)."]}